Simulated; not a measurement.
{"formula": "PdS", "space_group": "P4_2/m", "property": "point defect", "of": {"defect": "Ni on Pd's site", "site": ["Pd", "2c", 0, 0.5, 0]}, "method": {"name": "r²SCAN supercell at one k-point, searched from several starting structures in PBEsol, corrected for its size, and set against HSE06's band edges", "program": "VASP 6.6.1, with our DFT code for the band edges and the permittivity, and pydefect 0.10.1 for the correction", "known_error": "Twenty-nine levels of Ti to Cu, nearly all in tetrahedral semiconductors, were 0.2 eV from measured ones on average, but both in gaps of over 3.5 eV were 0.8 too high; formation energies were 0.5 eV off for Schottky and Frenkel pairs, nearly all in halides, and a like calculation of neutral oxygen vacancies was 0.8 eV off."}, "notes": ["Charges from +2 to −2 were calculated, in a supercell of 64 atoms whose images lie 11.3 Å apart. There, at one mean-value k-point, away from Γ, VASP relaxed 22 defect structures with PBEsol, and then, with r²SCAN, the best at each charge that the defect held. A relaxation stops, often at its first step in the second functional, once it is predicted to gain under 4 meV more in the first or 8 meV in the second, and that gain is counted. One that runs out of steps may have up to 50 meV left. The size correction (after Kumagai and Oba) uses a static permittivity of 18 to 20 by axis, from our DFT code's perturbation theory with r²SCAN. That functional gives this crystal a direct gap of only 0.29 eV, so the permittivity is a rough one, from a coarse k-mesh that avoids the points of high symmetry. Of three sites it is on the one that is lowest at a charge of 0, by 0.31 and 0.34 eV in PBEsol. Its other charges were started only there, and on another site its levels may differ.", "Where Ni has a partly filled d or f shell, its levels are less sure, since r²SCAN misplaces such a shell.", "An electron that might trap itself beside it wasn't sought. Only the nearest neighbours are listed, so longer bonds may be left out."], "caution": "The crystal's structure or ground state is in some doubt; see the notes after the results.", "values": {"host_band_gap_eV": 0.85, "stable_charges": [0], "transition_levels": [], "formation_energy_with_fermi_level_at_valence_band_top_eV": {"0": 0.07}, "formation_energy_with_fermi_level_in_mid_gap_eV": 0.07, "growth_for_these_energies": {"favours_the_defect": "most", "chemical_potentials_from_elements_at_0_K_eV": {"Ni": -0.2, "Pd": -0.08}, "in_equilibrium_with": ["solid NiPd₃S₄ from our own calculations"]}}, "structure": {"cell": {"a": 6.474, "c": 6.636}, "sites": [["Pd", "2c", 0, 0.5, 0], ["Pd", "2e", 0, 0, 0.25], ["Pd", "4j", 0.4681, 0.2573, 0], ["S", "8k", 0.193, 0.3079, 0.2287]], "relaxed_in": "r²SCAN", "starting_structure": "a measured one from the Crystallography Open Database"}, "ground_state": {"method": "r²SCAN", "program": "our DFT code", "energy_above_hull_meV_per_atom": 0, "magnetic_order": "none"}, "notes_on_the_results": {"notes": ["Aligned by the mean electrostatic potential, HSE06's valence-band top lies 0.56 eV below r²SCAN's, and its conduction-band bottom 0.14 eV above r²SCAN's, whose gap is 0.15 eV with the supercell's settings. Unless it is said below, a deep level stays put while those edges move, so its depth changes by that edge's shift.", "The defect is neutral at every Fermi level, with no level in the gap.", "At a charge of 0, it has 4 S at 2.21 Å, where Pd had 4 S at 2.33 Å.", "The remaining notes are on the crystal's structure and ground state.", "In r²SCAN, a gap as narrow as this crystal's is often half the real one, or less."]}, "run_times": {"this_property": ["Our DFT code, r²SCAN single point (16 atoms, 36 k-points): 7 s on 4 vCPUs (Intel Xeon 6975P-C).", "Our DFT code, HSE06 single point with band energies (16 atoms, 54 k-points, bands at 4 k-points): 82 s on 16 vCPUs (AMD EPYC).", "Our DFT code, HSE06 single point (16 atoms, 54 k-points): 77 s on 16 vCPUs (Intel Xeon).", "Our DFT code, r²SCAN single point with band energies (16 atoms, 5×5×5 k-mesh, bands at 4 k-points): 16 s on 4 vCPUs (Intel Xeon Platinum 8488C).", "Our DFT code, r²SCAN DFPT permittivity and Born charges with their ground state (16 atoms, 32 k-points): 11 min on 4 vCPUs (Intel Xeon Platinum 8488C).", "Our DFT code, r²SCAN DFPT Γ-point phonons with their ground state (16 atoms, 32 k-points): 68 min on 4 vCPUs (Intel Xeon Platinum 8259CL).", "pydefect, finite-size charge corrections, 17 runs: 2 to 3 s each on 4 vCPUs, summing to 43 s.", "Its runs, timed or not, include those on the perfect crystal, and any on an element, but not those behind its hull of competing phases."]}}